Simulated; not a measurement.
{"formula": "BaSn3S4", "space_group": "Cmcm", "property": "phonon spectrum", "method": {"name": "harmonic phonons by finite displacements in r²SCAN+rVV10", "program": "Our DFT code for the forces and phonopy 4.13 for the interpolation, with our own scripts for the force constants and sums", "known_error": "In our tests of r²SCAN, 11 of 136 crystals with a measured structure had an imaginary mode, and in 7 crystals whose lowest mode was at 20i to 73i cm⁻¹, VASP's lay within 9 cm⁻¹ of it."}, "notes": ["The force constants are from frozen waves at 6 distinct wavevectors, on a superlattice that is at least 12 Å across.", "The band gap in r²SCAN+rVV10 is too small for Born charges, so the LO–TO splitting is left out near Γ, and the top of each band of modes may be too low. So may the highest frequency, and any gap between the bands may be too wide or not be real.", "The zone's boundary is listed only where a wave doubles the cell.", "The dispersion's lines are in the reciprocal axes of the conventional cell, and run from Γ up to the wave that doubles the primitive cell. A point with * is interpolated, which is least sure for the lowest branches, and can make a real mode imaginary. Without the LO–TO splitting, its longitudinal modes may be too low at ζ = 0, and any interpolated point is less sure.", "A negative frequency is an imaginary one.", "Wavevectors q are in the reciprocal axes of the conventional cell.", "The values leave out spin–orbit coupling."], "caution": "Some of these results are doubtful; see the notes after them.", "structure": {"cell": {"a": 9.304, "b": 8.167, "c": 11.804}, "sites": [["Ba", "4c", 0, 0.1873, 0.25], ["Sn", "4c", 0, 0.7292, 0.25], ["Sn", "8e", 0.2989, 0, 0], ["S", "8f", 0, 0.2778, 0.5061], ["S", "8g", 0.1969, 0.5101, 0.25]], "relaxed_in": "r²SCAN+rVV10", "starting_structure": "a calculated one from the Open Quantum Materials Database"}, "values": {"has_imaginary_modes": true, "most_imaginary_frequency_cm-1": -112, "most_imaginary_at": "q = (1, 0, 0)", "highest_frequency_cm-1": 293, "optical_frequencies_at_gamma_cm-1": [-108, -102, -65, -59, 15, 32, 43, 44, 55, 56, 56, 65, 76, 77, 80, 86, 86, 88, 89, 95, 106, 110, 118, 151, 154, 156, 179, 182, 185, 186, 196, 198, 203, 207, 216, 219, 220, 226, 229, 231, 237, 238, 242, 267, 268], "frequencies_at_zone_boundary_cm-1": {"q = (1, 0, 0)": [-112, -94, -5, 43, 46, 50, 54, 56, 58, 62, 62, 64, 64, 66, 74, 74, 80, 81, 92, 103, 103, 106, 119, 121, 122, 135, 170, 179, 180, 183, 186, 188, 206, 211, 217, 221, 229, 234, 239, 244, 245, 247, 263, 269, 271, 274, 289, 293], "q = (1/2, 1/2, 0)": [-109, -99, -15, 20, 28, 35, 43, 52, 52, 55, 58, 61, 65, 69, 69, 75, 78, 80, 90, 90, 92, 102, 106, 111, 114, 126, 163, 171, 174, 184, 185, 185, 186, 194, 200, 205, 211, 219, 228, 228, 237, 239, 257, 260, 262, 263, 285, 290], "q = (0, 0, 1/2)": [-65, -65, 5, 5, 16, 16, 45, 45, 50, 50, 53, 53, 60, 60, 74, 74, 81, 81, 83, 83, 98, 98, 112, 112, 122, 122, 151, 151, 172, 172, 186, 186, 193, 193, 206, 206, 212, 212, 224, 224, 234, 234, 237, 237, 241, 241, 268, 268], "q = (1/2, 1/2, 1/2)": [20, 20, 36, 36, 41, 41, 45, 45, 55, 55, 64, 64, 65, 65, 77, 77, 87, 87, 94, 94, 103, 103, 117, 117, 126, 126, 161, 161, 174, 174, 182, 182, 186, 186, 207, 207, 217, 217, 229, 229, 236, 236, 258, 258, 263, 263, 287, 287], "q = (1, 0, 1/2)": [41, 41, 43, 43, 50, 50, 52, 52, 62, 62, 63, 63, 68, 68, 73, 73, 93, 93, 111, 111, 114, 114, 122, 122, 130, 130, 156, 156, 180, 180, 181, 181, 217, 217, 219, 219, 226, 226, 244, 244, 246, 246, 265, 265, 272, 272, 291, 291]}, "dispersion_cm-1": {"(ζ, 0, 0)": {"ζ = 0": [-108, -102, -65, -59, 0, 0, 0, 15, 32, 43, 44, 55, 56, 56, 65, 76, 77, 80, 86, 86, 88, 89, 95, 106, 110, 118, 151, 154, 156, 179, 182, 185, 186, 196, 198, 203, 207, 216, 219, 220, 226, 229, 231, 237, 238, 242, 267, 268], "ζ = 1/2*": [-109, -98, -8, 26, 30, 39, 43, 49, 51, 56, 58, 58, 62, 71, 75, 76, 78, 79, 82, 90, 98, 99, 102, 114, 115, 126, 164, 179, 182, 182, 183, 183, 187, 192, 203, 209, 222, 227, 229, 231, 233, 238, 246, 254, 256, 257, 278, 278], "ζ = 1": [-112, -94, -5, 43, 46, 50, 54, 56, 58, 62, 62, 64, 64, 66, 74, 74, 80, 81, 92, 103, 103, 106, 119, 121, 122, 135, 170, 179, 180, 183, 186, 188, 206, 211, 217, 221, 229, 234, 239, 244, 245, 247, 263, 269, 271, 274, 289, 293]}, "(0, ζ, 0)": {"ζ = 0": [-108, -102, -65, -59, 0, 0, 0, 15, 32, 43, 44, 55, 56, 56, 65, 76, 77, 80, 86, 86, 88, 89, 95, 106, 110, 118, 151, 154, 156, 179, 182, 185, 186, 196, 198, 203, 207, 216, 219, 220, 226, 229, 231, 237, 238, 242, 267, 268], "ζ = 1/2*": [-110, -98, -20, -15, 19, 38, 44, 48, 51, 59, 60, 63, 66, 67, 68, 78, 79, 81, 85, 91, 94, 100, 107, 107, 115, 127, 164, 182, 182, 184, 185, 185, 186, 190, 201, 210, 221, 229, 229, 234, 235, 242, 246, 256, 256, 257, 279, 283], "ζ = 1": [-112, -94, -5, 43, 46, 50, 54, 56, 58, 62, 62, 64, 64, 66, 74, 74, 80, 81, 92, 103, 103, 106, 119, 121, 122, 135, 170, 179, 180, 183, 186, 188, 206, 211, 217, 221, 229, 234, 239, 244, 245, 247, 263, 269, 271, 274, 289, 293]}, "(0, 0, ζ)": {"ζ = 0": [-108, -102, -65, -59, 0, 0, 0, 15, 32, 43, 44, 55, 56, 56, 65, 76, 77, 80, 86, 86, 88, 89, 95, 106, 110, 118, 151, 154, 156, 179, 182, 185, 186, 196, 198, 203, 207, 216, 219, 220, 226, 229, 231, 237, 238, 242, 267, 268], "ζ = 1/4*": [-75, -65, -51, -8, 7, 13, 21, 26, 36, 46, 48, 49, 54, 63, 65, 75, 77, 83, 87, 87, 88, 90, 102, 109, 116, 126, 147, 152, 153, 178, 183, 185, 186, 193, 200, 205, 208, 217, 219, 221, 227, 232, 235, 237, 238, 248, 267, 269], "ζ = 1/2": [-65, -65, 5, 5, 16, 16, 45, 45, 50, 50, 53, 53, 60, 60, 74, 74, 81, 81, 83, 83, 98, 98, 112, 112, 122, 122, 151, 151, 172, 172, 186, 186, 193, 193, 206, 206, 212, 212, 224, 224, 234, 234, 237, 237, 241, 241, 268, 268]}}, "density_of_states": {"bin_width_cm-1": 20, "percent_of_modes": [2, 5, 11, 12, 8, 8, 3, 2, 4, 10, 7, 9, 7, 4, 3], "percent_imaginary": 4.7}, "mean_frequency_cm-1": null, "zero_point_energy_meV_per_atom": null, "vibrational_entropy_J_per_K_mol_atoms": null, "isochoric_heat_capacity_J_per_K_mol_atoms": null}, "ground_state": {"method": "r²SCAN+rVV10", "program": "our DFT code", "energy_above_hull_meV_per_atom": 60, "magnetic_order": "none"}, "notes_on_the_results": {"notes": ["With so small a gap the electrons are smeared by 0.15 eV, as a metal's are, which can put some of them across it.", "There are imaginary modes at 4 of the 6 wavevectors that were calculated. The lowest calculated mode is 112i cm⁻¹ at the zone-boundary point q = (1, 0, 0). It has 72% of its kinetic energy on S and 24% on Sn, and moves the atoms mostly along c. S moves furthest. So the crystal would distort at 0 K, unless zero-point motion prevents it. Heat can make such a structure stable, which harmonic phonons can't show.", "The sums over the modes don't count as values, since they need every mode to be real. With every imaginary mode, which is 4.7% of all, taken as a real one of the same size, the sums over the zone give a mean frequency of 139 cm⁻¹, a zero-point energy of 25.9 meV per atom, and at 298 K an entropy of 41.1 and a heat capacity of 23.8 J/(K·mol of atoms).", "The remaining notes are on the crystal's structure and ground state.", "Another structure of this formula, one from the Materials Project in space group Pm, lies 17 meV per atom below the crystal.", "In r²SCAN+rVV10, a gap as narrow as this crystal's is often half the real one, or less."]}, "run_times": {"this_property": ["Our DFT code, r²SCAN+rVV10 single point, 67 runs: from 12 s (16 atoms, 128 k-points) to 68 s (32 atoms, 64 k-points) on 16 vCPUs, summing to 46 min.", "phonopy, phonon spectrum and thermal properties from given force constants (16 atoms): 2 s on 4 vCPUs (Intel Xeon).", "phonopy, phonon density of states from given force constants (16 atoms): 2 s on 4 vCPUs (Intel Xeon).", "phonopy, phonon dispersion from given force constants (16 atoms): 1 s on 4 vCPUs (Intel Xeon).", "Together these used 12 vCPU-hours."]}}